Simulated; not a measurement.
{"formula": "CuAl3P2Se2", "space_group": "P-4m2", "property": "Seebeck coefficient against doping and temperature", "of": {"carriers": "electrons"}, "method": {"name": "Boltzmann equation at a constant relaxation time, on HSE06's bands with spin–orbit coupling, as our own script fitted them to its levels and r²SCAN's", "program": "The DFT code and BoltzTraP2 26.3.1", "known_error": "In our only tests with gaps over 1 eV in r²SCAN, on three oxides and TiCoSb, whose gaps reach 2.2 eV, it fell short of all 14 measured coefficients, typically by a third. Our checks add no k-points between the lines that a note describes, so a value can occasionally be off by several times what they show, above all where many bands cross near an edge, as in a supercell."}, "notes": ["Each mass is that of one parabolic band with as many electrons and the same conductivity or Seebeck coefficient.", "While one sign of carrier conducts, the coefficient depends on how the relaxation time changes with energy, and not on its length. The second set of values has scattering in proportion to the density of states, which in doped crystals missed measurements by more, nearly always falling short, and sometimes had the wrong sign.", "Doping only moves the Fermi level in the static crystal's bands, which is crude at 10²¹ per cm³. Phonon drag and polarons are left out, and whether the crystal can be so doped or so heated isn't calculated.", "The remaining notes are on the crystal's structure and ground state.", "r²SCAN puts Cu's and Ag's filled d levels too high, so such a compound's gap is typically 0.6 to 1.1 eV too narrow, and can close."], "caution": "Some of these results are doubtful; see the notes after them.", "structure": {"cell": {"a": 3.891, "c": 11.126}, "sites": [["Cu", "1a", 0, 0, 0], ["Al", "1d", 0, 0, 0.5], ["Al", "2f", 0.5, 0.5, 0.2558], ["P", "2g", 0, 0.5, 0.3773], ["Se", "2g", 0, 0.5, 0.8731]], "relaxed_in": "r²SCAN", "starting_structure": "a calculated one, made by putting other elements into a structure from the Materials Project or the Crystallography Open Database and relaxing it with the learned potential PET-OMat"}, "values": {"net_doping_per_cm3": [1e+18, 1e+19, 1e+20, 1e+21], "seebeck_coefficient_microvolt_per_K": {"300 K": [-466, -269, -103, -28], "600 K": [-558, -361, -178, -55], "900 K": [-616, -418, -228, -82]}, "seebeck_coefficient_with_scattering_by_density_of_states_microvolt_per_K": {"300 K": [-436, -239, -60, -10], "600 K": [-507, -309, -125, -21], "900 K": [-556, -359, -170, -36]}, "seebeck_coefficient_by_axis_microvolt_per_K": {"a": {"300 K": [-462, -266, -96, -28], "600 K": [-549, -352, -169, -57], "900 K": [-607, -410, -221, -86]}, "c": {"300 K": [-678, -483, -226, -28], "600 K": [-687, -486, -262, -49], "900 K": [-690, -491, -282, -64]}}, "conductivity_over_relaxation_time_1e18_per_ohm_m_s": {"300 K": [0.064, 0.64, 6.1, 50], "600 K": [0.061, 0.61, 5.9, 49], "900 K": [0.058, 0.58, 5.6, 48]}, "conductivity_over_relaxation_time_by_axis_1e18_per_ohm_m_s": {"a": {"300 K": [0.095, 0.94, 8.6, 61], "600 K": [0.086, 0.85, 8.0, 61], "900 K": [0.078, 0.78, 7.4, 60]}, "c": {"300 K": [0.0029, 0.032, 1.0, 28], "600 K": [0.011, 0.12, 1.7, 26], "900 K": [0.017, 0.18, 2.0, 24]}}, "undoped_seebeck_coefficient_microvolt_per_K": {"900 K": -499}, "undoped_seebeck_coefficient_with_scattering_by_density_of_states_microvolt_per_K": {"900 K": -961}, "undoped_seebeck_coefficient_by_axis_microvolt_per_K": {"a": {"900 K": -475}, "c": {"900 K": -741}}, "undoped_conductivity_over_relaxation_time_1e18_per_ohm_m_s": {"900 K": 0.00011}, "undoped_conductivity_over_relaxation_time_by_axis_1e18_per_ohm_m_s": {"a": {"900 K": 0.00015}, "c": {"900 K": 3e-05}}, "undoped_carriers_of_each_sign_per_cm3": {"900 K": 1400000000000000.0}, "fermi_level_above_the_conduction_band_bottom_eV": {"300 K": [-0.08, -0.02, 0.08, 0.38], "600 K": [-0.21, -0.09, 0.06, 0.37], "900 K": [-0.36, -0.18, 0.02, 0.35]}, "conductivity_mass_in_electron_masses": {"300 K": [0.44, 0.44, 0.46, 0.56], "600 K": [0.46, 0.47, 0.48, 0.57], "900 K": [0.49, 0.49, 0.5, 0.59]}, "seebeck_mass_in_electron_masses": {"300 K": [0.8, 0.79, 0.81, 0.93], "600 K": [0.82, 0.82, 0.85, 0.94], "900 K": [0.86, 0.86, 0.88, 0.95]}, "highest_power_factor_over_relaxation_time_1e10_W_per_m_K2_s": {"300 K": 6.5, "600 K": 20, "900 K": 36}, "doping_at_that_power_factor_per_cm3": {"300 K": 1e+20, "600 K": 2e+20, "900 K": 4e+20}, "seebeck_coefficient_at_that_power_factor_microvolt_per_K": {"300 K": -89, "600 K": -123, "900 K": -134}, "with_a_coefficient_of_at_least_100_microvolt_per_K": {"highest_power_factor_over_relaxation_time_1e10_W_per_m_K2_s": {"300 K": 6.5}, "doping_at_that_power_factor_per_cm3": {"300 K": 1e+20}, "seebeck_coefficient_at_that_power_factor_microvolt_per_K": {"300 K": -101}}, "gap_of_these_bands_eV": 1.87}, "ground_state": {"method": "r²SCAN", "program": "dft", "energy_above_hull_meV_per_atom": 6, "magnetic_order": "none"}, "notes_on_the_results": {"notes": ["The bands are r²SCAN's, corrected by a fit to HSE06's own levels at 51 k-points. Near the edges the fit misses a point that is left out of it by about 8 meV, on average.", "The bands have a gap of 1.87 eV, against a gap of 1.18 eV in r²SCAN with spin–orbit coupling.", "Within 0.3 eV of their bottom, the conduction bands have minima at Γ (one valley) and at M (one valley, shared by 2 bands, 0.08 eV higher). Valleys with a barrier of under 15 meV between them count as one. Where two bands cross, the interpolation can make the crossing look like a valley.", "The sums count the calculated bands' states within 1.2 eV of the band edges, with BoltzTraP2's limit on the Fermi function's argument (fd._FD_XMAX) set to 60. For the second set, our script finds the mean squared velocity at each energy in bins of 0.005 meV, on up to eight randomly shifted k-meshes.", "BoltzTraP2 interpolated the bands from 1,050 k-points that symmetry leaves distinct, and misses further points near the edges by about 1 meV. The crystal's lattice planes lie up to 11.1 Å apart, so each k-point near a band edge was put on a line of 16 across the zone, at right angles to those planes. As a check, the sums were repeated with lines of half as many, and with a Fourier series that is smoother from one line to the next, each time with other random shifts. That changes the given tables of Seebeck coefficients and conductivities by 1% or less, with a coefficient's size taken as at least 86 μV/K and at most 500.", "The undoped values hang on the gap, and the coefficient above all on the assumption that electrons and holes have the same relaxation time. At 900 K they hold only for a perfect crystal, since a real one's defects can outnumber so few carriers. At 300 and 600 K so few carriers cross the gap that they aren't given.", "The values without an axis are for grains of all orientations side by side. It can conduct under 5% as well along c as it does at best, so the coefficient there is of little use.", "The highest power factor is sought among the dopings of 10¹⁷ to 10²¹ per cm³ that give the coefficient the carriers' own sign, and leave the Fermi level within 0.5 eV of the gap. At 300 K its coefficient is under 100 μV/K in size, so the carriers' own conduction of heat would leave a poor thermoelectric."]}, "run_times": {"this_property": ["r²SCAN+SOC single point with band energies, 8 runs (8 atoms, 50 k-points): from 13 s (bands at 40 k-points) to 45 s (bands at 176 k-points) on 16 vCPUs, summing to 4.0 min.", "r²SCAN+SOC single point with band energies, 2 runs (8 atoms, 50 k-points): 20 s (bands at 8 k-points) and 24 s (bands at 10 k-points) on 4 vCPUs (AMD EPYC).", "Gaussian-process model of a hybrid's correction to the bands, 3 runs: 2 to 4 s each on 4 vCPUs (Intel Xeon), summing to 9 s.", "HSE06+SOC single point with band energies, 2 runs (8 atoms, 36 k-points, light settings): 2.2 min (bands at 18 k-points) and 2.9 min (bands at 23 k-points) on 16 vCPUs (AMD EPYC).", "BoltzTraP2, band interpolation and Boltzmann transport, 3 runs (8 atoms, 12 bands): from 15 s (553 irreducible k-points) to 21 s (1,050 irreducible k-points) on 4 vCPUs (AMD EPYC), summing to 56 s.", "BoltzTraP2, band interpolation and search for valleys (8 atoms, 12 bands, 353 irreducible k-points): 3 s on 4 vCPUs (AMD EPYC).", "Together these used 2.6 vCPU-hours."]}}